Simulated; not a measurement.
{"formula": "Na2ScCrS4", "space_group": "P2/m", "property": "relaxed structure and formation energy", "method": {"name": "r²SCAN", "program": "dft", "known_error": "On compounds other than oxides and halides in our tests, it missed measured formation enthalpies by 0.06 eV per atom and volumes by 1.6% on average. Its competing phases and elements may have used any of our builds. Put on one zero, their energies agreed within 0.13 meV per atom in nine of ten, but about one magnetic run in fifty ended in another state."}, "notes": ["A learned potential took the relaxation's first steps, and DFT finished it. No distortion of lower symmetry was looked for, except any that an order of spins or orbitals brings, so the crystal may be unstable against one.", "The hull is built from a list of measured and predicted phases of these elements, in the same method. Most of those were relaxed by a learned potential and then loosely by DFT, which in a few left the potential's cell as it was.", "In our tests the cohesive energies of 22 transition metals missed by 0.4 eV per atom on average, and a compound carries its elements' errors in proportion.", "A label such as Na1 counts that element's sites, in the structure's order.", "Our list of phases has no other structure of this formula, so none was compared.", "Its gap is called direct or indirect in the zone of the magnetic cell, which is twice as large as the crystal's primitive cell and folds its bands.", "r²SCAN can choose the wrong magnetic order, or give one to a crystal that really has none."], "caution": "Some of these results are doubtful; see the notes after them.", "values": {"formation_energy_eV_per_atom": -1.62, "energy_above_hull_meV_per_atom": 24, "cohesive_energy_eV_per_atom": 4.31, "band_gap_eV": 1.71, "gap_is_direct": false, "least_direct_gap_eV": 1.92, "density_g_per_cm3": 2.97, "volume_Å3_per_atom": 18.98, "magnetic_order": "antiferromagnetic", "kind_of_order_is_decided_in_this_method": true, "net_moment_μB_per_formula_unit": 0.0, "dimensions_of_bonding": 3, "is_polar": false, "nearest_neighbours_Å": {"Cr–S": 2.47, "Sc–S": 2.57, "Na–S": 2.79}, "neighbours": {"Na1": "6 S (2 at 2.88 and 4 at 2.89 Å) [NaS₆ octahedron, angles 79 to 101°]", "Na2": "6 S (4 at 2.79 and 2 at 2.80 Å) [NaS₆ octahedron, angles 78 to 102°]", "Sc": "6 S at 2.57 Å [ScS₆ octahedron, angles 85 to 95°]", "Cr": "6 S at 2.47 Å [CrS₆ octahedron, angles 84 to 96°]", "S1": "1 Cr at 2.47 Å, 2 Sc at 2.57 Å and 3 Na (2 at 2.79 and 1 at 2.88 Å)", "S2": "2 Cr at 2.47 Å, 1 Sc at 2.57 Å and 3 Na (1 at 2.80 and 2 at 2.89 Å)"}, "shortest_distances_of_other_pairs_Å": {"Na–Na": 3.66, "Sc–Cr": 3.66, "Sc–Sc": 3.67, "Cr–Cr": 3.67, "Na–Sc": 3.89, "Na–Cr": 3.89}, "lowest_mixture_of_other_formulas": [{"formula": "NaCrS2", "space_group": "R-3m", "share_of_atoms": 0.5, "formation_energy_eV_per_atom": -1.269, "structure_is_from": "the Materials Project"}, {"formula": "NaScS2", "space_group": "R-3m", "share_of_atoms": 0.5, "formation_energy_eV_per_atom": -2.018, "structure_is_from": "the Materials Project"}], "energy_above_that_mixture_meV_per_atom": 24}, "structure": {"cell": {"a": 6.326, "b": 3.67, "c": 6.879, "beta": 108.04}, "sites": [["Na", "1a", 0, 0, 0], ["Na", "1e", 0.5, 0.5, 0], ["Sc", "1f", 0, 0.5, 0.5], ["Cr", "1g", 0.5, 0, 0.5], ["S", "2m", 0.2498, 0, 0.7141], ["S", "2n", 0.2775, 0.5, 0.2941]], "relaxed_in": "r²SCAN", "before_relaxation": {"source": "a calculated one from the Alexandria database", "space_group": "P2/m", "cell": {"a": 6.324, "b": 3.681, "c": 6.934, "beta": 107.95}, "sites": [["Na", "1a", 0, 0, 0], ["Na", "1e", 0.5, 0.5, 0], ["Sc", "1f", 0, 0.5, 0.5], ["Cr", "1g", 0.5, 0, 0.5], ["S", "2m", 0.2501, 0, 0.7128], ["S", "2n", 0.2797, 0.5, 0.2964]]}}, "notes_on_the_results": {"notes": ["Through its 6 S, Na1 shares edges with 6 Na, 4 Sc and 2 Cr, and corners with 6 Cr. Through its 6 S, Na2 shares edges with 6 Na, 2 Sc and 4 Cr, and corners with 6 Sc. Through its 6 S, Sc shares edges with 6 Na, 2 Sc and 4 Cr, and corners with 6 Na. Through its 6 S, Cr shares edges with 6 Na, 4 Sc and 2 Cr, and corners with 6 Na.", "The formation energy is relative to bcc Na, hcp Sc (ferromagnetic in r²SCAN, unlike the real metal; the moments lower that metal by about 40 meV per Sc atom), antiferromagnetic bcc Cr and orthorhombic S₈.", "Without a U, the gap in r²SCAN of a compound with moments on an open d shell can be several times too narrow."]}, "run_times": {"relaxation_and_ground_state": ["The learned potential PET-OMat, first guess at the structure, which DFT may not use (8 atoms): 13 s on 4 vCPUs (Intel Xeon).", "r²SCAN single point, 17 runs: from 6 s (8 atoms, 60 k-points, light settings) to 23 s (8 atoms, 240 k-points, spin-polarised) on 4 vCPUs (Intel Xeon), summing to 3.6 min.", "r²SCAN single point, 3 runs (spin-polarised): from 8 s (32 atoms, 18 k-points, light settings) to 11 s (16 atoms, 120 k-points) on 16 vCPUs, summing to 27 s.", "r²SCAN relaxation (8 atoms, 60 k-points, spin-polarised, 6 steps): 7 s on 16 vCPUs (Intel Xeon).", "r²SCAN single point with band energies, 2 runs (16 atoms, 120 k-points, spin-polarised): 14 s (bands at 20 k-points) and 28 s (bands at 86 k-points) on 16 vCPUs (Intel Xeon).", "Together these used 36 vCPU-minutes."]}}